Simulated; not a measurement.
{"formula": "Ni3PdO", "space_group": "Pm-3m", "property": "orbital make-up of the electronic states", "method": {"name": "r²SCAN, with Löwdin's projections of the states", "program": "our DFT code", "known_error": "In our tests on 61 crystals, our DFT code and VASP agreed within 0.05 eV on a centre and 1 point on a share nine times in ten, but another choice of orbitals often changes a share by 10 to 60% of itself, and typically moves a centre by 0.1 eV, or by 0.3 for an early metal's d and 0.7 for a metal's p."}, "notes": ["Our DFT code projects the states on free atoms' orbitals, made orthogonal by Löwdin's method, and our own script averages over energy, so counts and shares are approximate.", "A shell's centre is the mean energy of the middle 80% of its filled states, over all its element's atoms, and its marks are the means around their 10% and 90% points. Its count includes its share of the bonds, so a formally empty shell has one too.", "What a shell has below the lowest energy that is counted, as in the 2s bands of N, O and F, is left out, so its count can be short.", "Energies are from the Fermi level, and states are counted down to −12 eV. A shell may have gaps between its marks, so its centre is a mean and needn't be a level. Weight in a distant band can pull a mark far out, and the centre too.", "Densities of states are of both spins, and are converged to about 5%, except beside narrow peaks and in dips. Those at the Fermi level are averaged over about 0.1 eV, so beside a steep edge they take in its tail.", "The rest of the states lies in shells that aren't named, such as most elements' outer s, or in no orbital, as between the atoms. Most metals' empty p shells aren't projected on, so their neighbours' counts and shares take in part of that weight.", "The remaining notes are on the crystal's structure and ground state.", "r²SCAN can give a metal moments that are too large, or that the real one lacks, and can choose the wrong order."], "caution": "The crystal's structure or ground state is in some doubt; see the notes after the results.", "values": {"filled_shells": {"Ni 3d": {"electrons_per_atom": 8.7, "centre_eV": -1.82, "lower_mark_eV": -4.0, "upper_mark_eV": -0.5}, "Pd 4d": {"electrons_per_atom": 9.4, "centre_eV": -2.78, "lower_mark_eV": -4.1, "upper_mark_eV": -1.0}, "O 2p": {"electrons_per_atom": 5.0, "centre_eV": -8.23, "lower_mark_eV": -9.2, "upper_mark_eV": -4.4}}, "states_at_the_fermi_level_per_eV_per_atom": 0.73, "mean_states_per_eV_per_atom_in_ranges_from_the_fermi_level": {"−1.5 to 0 eV": 1.99, "−0.3 to 0 eV": 1.14, "0 to 0.3 eV": 0.57, "0 to 1.5 eV": 0.41}, "shares_at_the_fermi_level_percent": {"Ni 3d": 79, "Pd 4d": 9, "O 2p": 3, "the rest": 9}, "states_at_the_fermi_level_per_eV_per_atom_of_its_element": {"Ni 3d": 0.96, "Pd 4d": 0.32, "O 2p": 0.11}}, "structure": {"cell": {"a": 3.813}, "sites": [["Ni", "3c", 0, 0.5, 0.5], ["Pd", "1a", 0, 0, 0], ["O", "1b", 0.5, 0.5, 0.5]], "relaxed_in": "r²SCAN", "starting_structure": "a calculated one from the Alexandria database"}, "ground_state": {"method": "r²SCAN", "program": "our DFT code", "energy_above_hull_meV_per_atom": 259, "magnetic_order": "ferromagnetic", "kind_of_order_is_decided_in_this_method": false}, "notes_on_the_results": {"notes": ["Within 1.5 eV of the Fermi level the density of states, per eV and atom and averaged over about 0.1 eV, is highest (3.34) at −0.95 eV. It stays above half of that from −1.63 to −0.58 eV, which reaches beyond those 1.5 eV. Within 1.5 eV of the Fermi level it is lowest (0.21) at the upper end of that range.", "The remaining notes are on the crystal's structure and ground state.", "The magnetic order is undecided, since the lowest states are too close to rank with confidence."]}, "run_times": {"this_property": ["Our DFT code, r²SCAN single point with density of states (5 atoms, 9×9×9 k-mesh, 17×17×17 k-mesh for the density of states, spin-polarised): 30 s on 4 vCPUs (AMD EPYC)."]}}